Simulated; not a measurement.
{"formula": "ErPdSn", "space_group": "P-62m", "property": "vacancy", "of": {"defect": "Er vacancy", "charge": 0}, "method": {"name": "r²SCAN supercell, relaxed in a fixed cell", "program": "our DFT code", "known_error": "In 25 pure metals the vacancy's energy was 0.3 eV from the measured one on average and up to 1.1 eV off; no alloy or metallic compound was checked, and of magnetic compounds only two oxides, whose O vacancies were 0.3 and 0.9 eV too high."}, "notes": ["It is in a supercell of 54 atoms that repeats every 10.9 Å.", "The 4f electrons of Er are held in the core, so their moments are left out, and their number can't change beside a vacancy.", "In the compound the chemical potential of Er is at most its element's, and wherever it is lower, the vacancy costs less by as much.", "The values leave out spin–orbit coupling.", "The remaining notes are on the crystal's structure and ground state.", "Er is calculated as trivalent, with its 4f electrons held in the core, so their moment and levels are left out. Its PAW file is pslibrary's, regenerated with an added f projector that was set by agreement with VASP.", "The ground state's values with spin–orbit coupling are our DFT code's without it, plus the changes that VASP finds in r²SCAN, since our DFT code can't add it with our PAW files that hold 4f electrons in the core."], "structure": {"cell": {"a": 7.45, "c": 3.966}, "sites": [["Er", "3f", 0.4067, 0, 0], ["Pd", "1a", 0, 0, 0], ["Pd", "2d", "1/3", "2/3", 0.5], ["Sn", "3g", 0.7411, 0, 0.5]], "relaxed_in": "r²SCAN", "starting_structure": "a calculated one from the Materials Project"}, "values": {"formation_energy_with_its_atom_put_in_its_element_eV": 3.49, "the_same_with_no_atom_moved_eV": 3.64, "element_as": "hcp Er (space group P6_3/mmc; taken without spin, though weak 5d moments would lower that metal by about 20 meV per atom in r²SCAN with 4f frozen)", "change_of_net_moment_without_4f_moments_muB": 0.0}, "ground_state": {"method": "r²SCAN", "program": "our DFT code", "energy_above_hull_meV_per_atom": 0, "magnetic_order_without_4f_moments": "none"}, "notes_on_the_results": {"notes": ["Relaxing moves the nearest atoms: 5 Pd by 0.08 Å outwards on average; 6 Sn by 0.08 Å inwards on average.", "A learned potential (PET-OMat) gave DFT its first guess, and found no other low minimum by pushing the atoms around this vacancy."]}, "run_times": {"this_property": ["The learned potential PET-OMat, relaxations of a supercell with a vacancy (53 atoms, 1 defect position): 28 s on 16 vCPUs (AMD EPYC).", "Our DFT code, r²SCAN relaxation in a fixed cell, 2 runs (3×3×3 k-mesh): 66 s (54 atoms, 3 steps) and 82 s (53 atoms, 4 steps) on 16 vCPUs (AMD EPYC).", "Our DFT code, r²SCAN single point, 5 runs: from 49 s (53 atoms, 3×3×3 k-mesh) to 4.6 min (53 atoms, 175 k-points) on 16 vCPUs (AMD EPYC), summing to 11 min.", "Our DFT code, r²SCAN single point (9 atoms, 162 k-points): 17 s on 4 vCPUs (AMD EPYC).", "Together these used 3.7 vCPU-hours.", "Its runs, timed or not, include those on the perfect crystal, but not any shared ones behind its element's energy."]}}